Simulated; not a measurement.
{"material": "Fm-3m ThSe(100) on Fd-3m ZrW₂(100)", "family": "joints between two conductors", "design": {"substrate": "ZrW2", "film": "ThSe", "fit": 1}, "method": "One abrupt interface between two stoichiometric slabs in vacuum, at 0 K, with the film strained to the substrate. Each crystal was relaxed beforehand in r²SCAN+rVV10 in VASP. The learned potential PET-MAD ranked its faces and endings, and with D3 chose the arrangement, and but for a ferromagnet set the film's thinning and inner displacements and each slab's far face, which DFT holds as they are. r²SCAN+rVV10 in our DFT code (PAW, 480 eV, dipole correction) relaxed up to 6 Å on each side of the interface, and the same atoms of each slab alone, for up to three pairs of endings. The values are those of the pair with the highest work of separation less what its two cuts cost in the potential.", "check_against_measurements": {"summary": "The works were compared with published values for 30 pairs. The 6 pairs of solid elements, whose values rest on estimated surface energies, were 0.27 J/m² off (root mean square), but the 24 of a metal on a carbide, nitride or boride, mostly measured as liquid drops and then raised by 28% (the median by which the solid metals' calculated surface energies exceed their liquids' measured surface tensions), were 1.3 J/m² too high on average, and their differences hardly beat predicting none (1.15 against 1.26 J/m²). The work functions of 41 faces, nearly all of elements, were 0.31 eV off, and 0.11 eV too low on average. Works between other compounds, and the distance, are unchecked. About a fifth of the library was added after this comparison: most of its magnets, ordered alloys and semimetals, every crystal of over 24 atoms, and those with Pr, Nd or a noble gas.", "properties": {"work of separation": {"bar": "missed, with an error in a change of 1.18 J/m², against a bar of 0.45 and 1.44 for predicting no change", "least_change_taken_as_resolved": "1.45 J/m²"}, "contact potential": {"bar": "missed, with an error in a change of 0.41 eV, against a bar of 0.30 and 0.82 for predicting no change", "least_change_taken_as_resolved": "0.45 eV"}}}, "known_limit": "Where a line on other endings gives only their values, their warnings weren't printed. Such an ending may have a field, charge in its bands, next to no gap or rearranged atoms, as about half of those in a test of junctions did.", "warnings": ["Nothing tests whether the two crystals would react, or whether this interface could be grown. Other faces, endings or oxygen contents can give very different values."], "substrate": {"formula": "ZrW2", "space_group": "Fd-3m", "lattice_lengths_A": [7.607, 7.607, 7.607], "face": "(100)", "cells_in_the_ending": 1, "outer_planes_before_relaxing": "W₂, Zr at 1.0 Å, W₂ at 1.9 Å, Zr at 2.9 Å", "bare_work_function_eV": 4.15}, "film": {"formula": "ThSe", "space_group": "Fm-3m", "lattice_lengths_A": [5.926, 5.926, 5.926], "face": "(100)", "cells_in_the_ending": 1, "outer_planes_before_relaxing": "ThSe, ThSe at 3.0 Å", "bare_work_function_eV": 2.65}, "fit": "8 cells of ThSe(100) on 5 of ZrW₂(100), with [010] along [01-3], in 144.7 Å² and 169 atoms; the film is strained by +1.5% and +1.5% in the plane and −0.3% along its normal", "values": {"work_of_separation_J_per_m2": 2.63, "shortest_distance_across_A": 2.48, "contact_potential_eV": -1.5}, "standard_errors": {}, "definitions": {"work_of_separation_J_per_m2": "The energy to part the interface into two relaxed slabs, with the film still strained.", "shortest_distance_across_A": "The shortest distance between an atom of the substrate and one of the film.", "contact_potential_eV": "The film's work function less the substrate's, on the bare faces that join."}, "search": ["the learned potential PET-MAD, with D3's dispersion, relaxed 32 placings of 2 pairs of endings, and has a work of separation of 2.48 J/m² for this one", "ZrW₂ ends, before relaxing and in one cell of its face, in W₂, Zr at 1.0 Å, W₂ at 1.9 Å, Zr at 2.9 Å", "ThSe ends, before relaxing and in one cell of its face, in ThSe, ThSe at 3.0 Å"], "other_endings": ["in the same DFT with ZrW₂ ending in Zr, W₂ at 1.0 Å, Zr at 1.9 Å, W₂ at 2.9 Å, which ranks 0.32 J/m² behind: contact potential −1.00 eV and work of separation 2.30 J/m²"], "bonding": "shortest distance across 2.48 Å (Se–W, the film's atom first); contacts within 1.17 times their covalent radii and 0.7 Å of both atoms' shortest: Se–W 8.3 per nm² at 2.48–2.94 Å, Th–W 10.4 per nm² at 2.79–3.65 Å, Se–Zr 2.1 per nm² at 3.09–3.43 Å, Th–Zr 3.5 per nm² at 3.19–3.61 Å", "structure": {"cell_A": [[5.379, 10.758, 0.0], [-10.758, 5.379, 0.0], [0.0, 0.0, 38.4]], "symbols": "Zr W W Zr W W Zr W W Zr W W Zr W W Zr W W Zr W W Zr W W Zr W W Zr W W Zr W W Zr W W Zr W W Zr W W Zr W W Zr W W Zr W W Zr W W Zr W W Zr W W Zr W W Zr W W Zr W W Zr W W Zr W W Zr W W Zr W W Zr W W Zr W W Zr W W Zr W W Zr W W Zr W W Zr W W Zr W W Th Se Th Se Th Se Th Se Th Se Th Se Th Se Th Se Th Se Th Se Th Se Th Se Th Se Th Se Th Se Th Se Th Se Th Se Th Se Th Se Th Se Th Se Th Se Th Se Th Se Th Se Th Se Th Se Th Se Th Se Th Se Th Se", "substrate_atoms": 105, "positions_from_the_learned_potential_A": [[-5.37, 8.07, 7.41], [-2.68, 6.71, 8.18], [-2.68, 9.43, 8.18], [0.01, 5.37, 9.08], [-4.03, 8.07, 10.03], [-1.34, 8.07, 10.03], [-2.69, 5.38, 10.97], [-5.38, 9.42, 11.92], [0.0, 6.71, 11.92], [-2.69, 8.07, 12.88], [-1.34, 5.38, 13.83], [-4.03, 5.38, 13.83], [-0.0, 8.06, 14.78], [-2.7, 6.74, 15.75], [-2.68, 9.41, 15.77], [-5.4, 5.4, 16.62], [-4.04, 8.11, 17.68], [-1.31, 8.07, 17.68], [-2.75, 5.51, 18.52], [-5.51, 9.43, 19.59], [-0.08, 6.64, 19.58], [-5.37, 13.45, 7.41], [-2.68, 12.09, 8.18], [-8.06, 4.05, 8.18], [0.01, 10.75, 9.08], [-4.03, 13.45, 10.03], [-1.34, 13.45, 10.03], [-2.69, 10.76, 10.97], [-5.38, 14.8, 11.92], [0.0, 12.09, 11.92], [-2.69, 13.45, 12.88], [-1.34, 10.76, 13.83], [-4.03, 10.76, 13.83], [0.0, 13.44, 14.77], [-2.67, 12.07, 15.74], [-2.7, 14.77, 15.7], [-5.38, 10.74, 16.71], [-4.01, 13.43, 17.62], [-1.33, 13.4, 17.61], [-2.6, 10.69, 18.63], [-5.35, 14.85, 19.5], [0.13, 12.0, 19.52], [0.01, 2.69, 7.41], [-8.06, 6.71, 8.18], [-8.06, 9.43, 8.18], [-5.37, 5.37, 9.08], [-9.41, 8.07, 10.03], [-6.72, 8.07, 10.03], [-8.07, 5.38, 10.97], [0.0, 4.04, 11.92], [-5.38, 6.71, 11.92], [-8.07, 8.07, 12.88], [-6.72, 5.38, 13.83], [-9.41, 5.38, 13.83], [-5.38, 8.08, 14.8], [-8.09, 6.74, 15.71], [-8.08, 9.42, 15.77], [5.37, 10.75, 16.62], [1.3, 2.68, 17.67], [-6.79, 8.06, 17.66], [-8.12, 5.31, 18.33], [-0.1, 4.07, 19.5], [-5.5, 6.7, 19.44], [0.01, 8.07, 7.41], [2.7, 6.71, 8.18], [2.7, 9.43, 8.18], [-5.37, 10.75, 9.08], [1.35, 8.07, 10.03], [-6.72, 13.45, 10.03], [-8.07, 10.76, 10.97], [0.0, 9.42, 11.92], [-5.38, 12.09, 11.92], [2.69, 8.07, 12.88], [-6.72, 10.76, 13.83], [1.34, 5.38, 13.83], [-5.38, 13.43, 14.78], [2.7, 6.71, 15.76], [2.71, 9.41, 15.71], [-0.01, 5.4, 16.69], [1.35, 8.04, 17.59], [4.03, 8.07, 17.66], [2.64, 5.36, 18.63], [0.4, 9.45, 19.47], [-5.18, 12.05, 19.39], [-5.37, 2.69, 7.41], [2.7, 12.09, 8.18], [-2.68, 4.05, 8.18], [-5.37, 16.13, 9.08], [-4.03, 2.69, 10.03], [-1.34, 2.69, 10.03], [2.69, 10.76, 10.97], [-5.38, 4.04, 11.92], [0.0, 1.34, 11.92], [-2.69, 2.69, 12.88], [4.03, 10.76, 13.83], [1.34, 10.76, 13.83], [-0.0, 2.7, 14.78], [-2.69, 1.37, 15.72], [-2.7, 4.06, 15.73], [0.02, 10.75, 16.65], [-4.03, 2.71, 17.63], [-1.38, 2.75, 17.63], [2.74, 10.8, 18.43], [-5.48, 4.1, 19.36], [-0.22, 1.27, 19.46], [-4.75, 14.76, 30.42], [3.32, 10.73, 30.99], [3.3, 10.79, 27.92], [-4.77, 14.83, 27.6], [-4.93, 14.68, 24.74], [3.34, 10.98, 24.79], [3.08, 10.69, 21.7], [-4.71, 15.2, 21.97], [-7.44, 9.38, 30.42], [0.63, 5.35, 30.99], [0.61, 5.42, 27.92], [-7.46, 9.45, 27.6], [-7.68, 9.38, 24.66], [0.53, 5.64, 24.98], [0.88, 5.24, 22.09], [-7.08, 9.67, 21.76], [-3.41, 10.72, 30.42], [-6.1, 12.07, 30.99], [-6.12, 12.14, 27.92], [-3.43, 10.8, 27.6], [-3.38, 10.57, 24.52], [-6.05, 11.91, 24.87], [-6.37, 12.59, 21.89], [-3.77, 10.8, 21.42], [0.63, 12.07, 30.42], [-2.06, 13.41, 30.99], [-2.08, 13.48, 27.92], [0.61, 12.14, 27.6], [0.64, 12.3, 24.78], [-2.19, 13.39, 24.68], [-2.49, 13.49, 20.85], [0.32, 12.2, 22.02], [-6.1, 5.34, 30.42], [-8.79, 6.69, 30.99], [-8.81, 6.76, 27.92], [-6.12, 5.42, 27.6], [-6.05, 5.24, 24.7], [-8.75, 6.57, 24.72], [-8.3, 7.18, 20.87], [-5.91, 5.19, 21.77], [-2.06, 6.69, 30.42], [-4.75, 8.04, 30.99], [-4.77, 8.11, 27.92], [-2.08, 6.76, 27.6], [-2.18, 6.94, 24.65], [-4.99, 8.04, 24.93], [-4.41, 7.89, 22.02], [-1.85, 6.49, 21.67], [1.97, 8.03, 30.42], [-0.72, 9.38, 30.99], [-0.74, 9.45, 27.92], [1.95, 8.11, 27.6], [2.17, 8.18, 24.56], [-0.56, 9.52, 24.87], [-1.09, 9.52, 21.86], [1.57, 8.11, 21.57], [-0.72, 2.66, 30.42], [-3.41, 4.0, 30.99], [-3.43, 4.07, 27.92], [-0.74, 2.73, 27.6], [-0.51, 2.83, 24.67], [-3.26, 4.12, 24.65], [-3.12, 3.61, 21.19], [-0.42, 2.52, 21.75]], "relaxed_positions_A": [[-5.37, 8.07, 7.41], [-2.68, 6.71, 8.18], [-2.68, 9.43, 8.18], [0.01, 5.37, 9.08], [-4.03, 8.07, 10.03], [-1.34, 8.07, 10.03], [-2.69, 5.38, 10.97], [-5.38, 9.42, 11.92], [0.0, 6.71, 11.92], [-2.69, 8.07, 12.88], [-1.34, 5.38, 13.83], [-4.03, 5.38, 13.83], [-0.0, 8.06, 14.78], [-2.7, 6.74, 15.75], [-2.69, 9.41, 15.76], [-5.39, 5.38, 16.65], [-4.05, 8.1, 17.71], [-1.34, 8.07, 17.68], [-2.74, 5.47, 18.55], [-5.53, 9.47, 19.5], [-0.07, 6.68, 19.54], [-5.37, 13.45, 7.41], [-2.68, 12.09, 8.18], [-8.06, 4.05, 8.18], [0.01, 10.75, 9.08], [-4.03, 13.45, 10.03], [-1.34, 13.45, 10.03], [-2.69, 10.76, 10.97], [-5.38, 14.8, 11.92], [0.0, 12.09, 11.92], [-2.69, 13.45, 12.88], [-1.34, 10.76, 13.83], [-4.03, 10.76, 13.83], [0.0, 13.45, 14.77], [-2.67, 12.08, 15.74], [-2.69, 14.78, 15.71], [-5.37, 10.75, 16.7], [-4.01, 13.45, 17.62], [-1.31, 13.41, 17.63], [-2.6, 10.72, 18.6], [-5.33, 14.93, 19.5], [0.15, 12.0, 19.52], [0.01, 2.69, 7.41], [-8.06, 6.71, 8.18], [-8.06, 9.43, 8.18], [-5.37, 5.37, 9.08], [-9.41, 8.07, 10.03], [-6.72, 8.07, 10.03], [-8.07, 5.38, 10.97], [0.0, 4.04, 11.92], [-5.38, 6.71, 11.92], [-8.07, 8.07, 12.88], [-6.72, 5.38, 13.83], [-9.41, 5.38, 13.83], [-5.38, 8.07, 14.79], [-8.09, 6.74, 15.72], [-8.08, 9.42, 15.76], [5.38, 10.76, 16.62], [1.3, 2.69, 17.66], [-6.78, 8.06, 17.67], [-8.12, 5.32, 18.37], [-0.16, 4.09, 19.52], [-5.55, 6.61, 19.44], [0.01, 8.07, 7.41], [2.7, 6.71, 8.18], [2.7, 9.43, 8.18], [-5.37, 10.75, 9.08], [1.35, 8.07, 10.03], [-6.72, 13.45, 10.03], [-8.07, 10.76, 10.97], [0.0, 9.42, 11.92], [-5.38, 12.09, 11.92], [2.69, 8.07, 12.88], [-6.72, 10.76, 13.83], [1.34, 5.38, 13.83], [-5.38, 13.44, 14.77], [2.69, 6.7, 15.74], [2.71, 9.4, 15.72], [-0.01, 5.4, 16.69], [1.36, 8.02, 17.61], [4.05, 8.06, 17.66], [2.62, 5.34, 18.66], [0.34, 9.47, 19.47], [-5.16, 12.07, 19.4], [-5.37, 2.69, 7.41], [2.7, 12.09, 8.18], [-2.68, 4.05, 8.18], [-5.37, 16.13, 9.08], [-4.03, 2.69, 10.03], [-1.34, 2.69, 10.03], [2.69, 10.76, 10.97], [-5.38, 4.04, 11.92], [0.0, 1.34, 11.92], [-2.69, 2.69, 12.88], [4.03, 10.76, 13.83], [1.34, 10.76, 13.83], [0.0, 2.71, 14.77], [-2.7, 1.35, 15.71], [-2.69, 4.06, 15.73], [0.02, 10.75, 16.66], [-4.01, 2.69, 17.64], [-1.36, 2.74, 17.62], [2.76, 10.75, 18.42], [-5.39, 4.06, 19.43], [-0.21, 1.3, 19.47], [-4.78, 14.76, 30.41], [3.29, 10.73, 30.97], [3.27, 10.8, 27.9], [-4.8, 14.83, 27.58], [-4.86, 14.85, 24.73], [3.25, 10.84, 24.85], [3.01, 10.81, 21.79], [-4.81, 15.23, 21.97], [-7.47, 9.38, 30.41], [0.6, 5.35, 30.97], [0.58, 5.42, 27.9], [-7.49, 9.46, 27.58], [-7.51, 9.48, 24.63], [0.54, 5.47, 24.98], [0.78, 5.32, 22.05], [-7.16, 9.81, 21.65], [-3.43, 10.73, 30.41], [-6.12, 12.07, 30.97], [-6.15, 12.14, 27.9], [-3.46, 10.8, 27.58], [-3.42, 10.77, 24.53], [-6.09, 12.12, 24.84], [-6.48, 12.68, 21.78], [-3.82, 10.88, 21.44], [0.6, 12.07, 30.41], [-2.09, 13.42, 30.97], [-2.11, 13.49, 27.9], [0.58, 12.15, 27.58], [0.56, 12.15, 24.74], [-2.14, 13.54, 24.74], [-2.52, 13.54, 20.86], [0.27, 12.35, 21.97], [-6.12, 5.35, 30.41], [-8.81, 6.7, 30.97], [-8.84, 6.76, 27.9], [-6.15, 5.42, 27.58], [-6.13, 5.5, 24.65], [-8.86, 6.79, 24.76], [-8.33, 7.28, 20.88], [-6.01, 5.22, 21.75], [-2.09, 6.69, 30.41], [-4.78, 8.04, 30.97], [-4.8, 8.11, 27.9], [-2.11, 6.77, 27.58], [-2.14, 6.78, 24.65], [-4.83, 8.17, 24.93], [-4.57, 7.98, 21.94], [-1.91, 6.71, 21.64], [1.94, 8.04, 30.41], [-0.75, 9.38, 30.97], [-0.77, 9.45, 27.9], [1.92, 8.11, 27.58], [1.97, 8.11, 24.55], [-0.72, 9.43, 24.89], [-1.13, 9.69, 21.86], [1.47, 8.2, 21.52], [-0.75, 2.66, 30.41], [-3.44, 4.01, 30.97], [-3.46, 4.08, 27.9], [-0.77, 2.73, 27.58], [-0.8, 2.79, 24.63], [-3.5, 4.11, 24.76], [-3.18, 3.87, 21.54], [-0.49, 2.55, 21.72]], "largest_force_eV_per_A": 0.052}, "run_times": ["structure search with the learned potential PET-MAD and D3 (169 atoms): 205 s on 16 vCPUs (Intel Xeon).", "r²SCAN+rVV10 relaxation of a slab in our DFT code, 5 runs (64 to 169 atoms): 99 to 2,182 s each on 16 vCPUs (AMD EPYC, Intel Xeon).", "r²SCAN+rVV10 single point of a slab in our DFT code, 2 runs (169 atoms): 583 to 660 s each on 60 vCPUs (AMD EPYC).", "r²SCAN+rVV10 single point of a slab in our DFT code, 3 runs (64 to 105 atoms): 165 to 306 s each on 16 vCPUs (AMD EPYC, Intel Xeon)."]}